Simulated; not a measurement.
{"formula": "Rb2BiAuCl6", "space_group": "P1", "property": "electric field gradients and quadrupole couplings", "method": {"name": "r²SCAN+rVV10", "program": "dft", "known_error": "These runs use's own PAW data, which differ from the ground state's."}, "notes": ["Spin–orbit coupling is left out, which can move the gradients at and beside Bi and Au. In our tests it moved some heavy elements' by next to nothing, and Bi's in Bi₂Se₃ by over half.", "The remaining notes are on the crystal's structure and ground state.", "Without spin–orbit coupling, the gap in r²SCAN+rVV10 of a compound of Pb, Bi or Po can be far wider than the real one, as it is in PbTe and Bi₂Te₃.", "With spin–orbit coupling a gap in r²SCAN+rVV10 is usually too narrow, so it needn't be nearer the real one than the gap without."], "caution": "The crystal's structure or ground state is in some doubt; see the notes after the results.", "values": {"sites": {"Rb1": {"Vzz_1e21_V_per_m2": 1.59, "asymmetry": 0.26, "isotope": "87Rb", "quadrupole_coupling_size_MHz": 5.14, "highest_NQR_line_MHz": 2.6}, "Rb2": {"Vzz_1e21_V_per_m2": 1.68, "asymmetry": 0.1, "isotope": "87Rb", "quadrupole_coupling_size_MHz": 5.43, "highest_NQR_line_MHz": 2.72}, "Bi": {"Vzz_1e21_V_per_m2": 5.51, "asymmetry": 0.69, "Vzz_axis": "at 84° to its shortest bond (to Cl)", "isotope": "209Bi", "quadrupole_coupling_size_MHz": 56.2, "highest_NQR_line_MHz": 9.0}, "Au": {"Vzz_1e21_V_per_m2": -37.4, "asymmetry": 0.15, "isotope": "197Au", "quadrupole_coupling_size_MHz": 494, "highest_NQR_line_MHz": 248}, "Cl1": {"Vzz_1e21_V_per_m2": 12.3, "asymmetry": 0.02, "isotope": "35Cl", "quadrupole_coupling_size_MHz": 24.3, "highest_NQR_line_MHz": 12.2}, "Cl2": {"Vzz_1e21_V_per_m2": 8.97, "asymmetry": 0.2, "isotope": "35Cl", "quadrupole_coupling_size_MHz": 17.7, "highest_NQR_line_MHz": 8.92}, "Cl3": {"Vzz_1e21_V_per_m2": 8.7, "asymmetry": 0.11, "isotope": "35Cl", "quadrupole_coupling_size_MHz": 17.2, "highest_NQR_line_MHz": 8.61}, "Cl4": {"Vzz_1e21_V_per_m2": 17.2, "asymmetry": 0.26, "isotope": "35Cl", "quadrupole_coupling_size_MHz": 34.1, "highest_NQR_line_MHz": 17.2}, "Cl5": {"Vzz_1e21_V_per_m2": 12.6, "asymmetry": 0.15, "isotope": "35Cl", "quadrupole_coupling_size_MHz": 24.9, "highest_NQR_line_MHz": 12.5}, "Cl6": {"Vzz_1e21_V_per_m2": 15.2, "asymmetry": 0.33, "isotope": "35Cl", "quadrupole_coupling_size_MHz": 30.1, "highest_NQR_line_MHz": 15.3}}}, "structure": {"cell": {"a": 7.637, "b": 7.332, "c": 7.673, "alpha": 59.51, "beta": 62.54, "gamma": 90.7}, "sites": [["Rb", "1a", 0, 0, 0], ["Rb", "1a", 0.4728, 0.4467, 0.0072], ["Bi", "1a", 0.7657, 0.2302, 0.4763], ["Au", "1a", 0.2338, 0.5631, 0.4491], ["Cl", "1a", 0.0167, 0.017, 0.5555], ["Cl", "1a", 0.0485, 0.4705, -0.0011], ["Cl", "1a", 0.4563, 0.0332, 0.9417], ["Cl", "1a", 0.5689, 0.5654, 0.3269], ["Cl", "1a", 0.5684, -0.0366, 0.4549], ["Cl", "1a", 0.9053, 0.5609, 0.5358]], "relaxed_in": "r²SCAN+rVV10", "starting_structure": "a calculated one from the Alexandria database"}, "ground_state": {"method": "r²SCAN+rVV10", "program": "dft", "energy_above_hull_meV_per_atom": 74, "magnetic_order": "none"}, "notes_on_the_results": {"notes": ["The gradients are for atoms at rest. Vzz is the tensor's principal value of largest size. A coupling is the size of eQVzz/h, for the isotope's tabulated quadrupole moment Q (Stone, IAEA, INDC(NDS)-0833, 2021, and for Bi arXiv:2503.19488). A site's number counts its element's sites in the structure's order.", "By Löwdin's projections in the DFT code, Bi's p orbital along the axis of Vzz holds 0.61 electrons, and the two across it 0.63 each on average. These counts move charge from anions to cations, so they compare only between sites with like neighbours, and to about 0.03 electron. In our tests an imbalance of under 0.2 electron followed the gradient poorly.", "The gradient at Au is less sure than the known error says. Those of linear gold(I) were 11 to 38% too small, and those of square-planar gold(III) up to 1.9 mm/s off, most of all where the measured one is near zero.", "The remaining notes are on the crystal's structure and ground state.", "The crystal's relaxation moved far from the starting structure."]}, "run_times": {"this_property": ["r²SCAN+rVV10 single point with electric field gradients (10 atoms, 5×5×5 k-mesh): 37 s on 4 vCPUs (Intel Xeon).", "r²SCAN+rVV10 single point (10 atoms, 5×5×5 k-mesh): 18 s on 16 vCPUs (Intel Xeon).", "Together these used 7.3 vCPU-minutes."]}}